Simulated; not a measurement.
{"formula": "Li6Mg3Zn", "space_group": "P2_1/m", "property": "plasma frequency and Fermi velocity", "method": {"name": "r²SCAN", "program": "The DFT code and BoltzTraP2 26.3.1", "known_error": "In our tests on 28 metals, its plasma frequencies missed the measured ones by 13% in the median and were mostly too high, most of all in the magnets Fe and FeSn, at 1.7 and 2.6 times the measured."}, "notes": ["BoltzTraP2 interpolated the bands from 8436 irreducible k-points. The sums over the Fermi surface are at 300 K, without spin–orbit coupling. The plasma frequency is Drude's, unscreened. All electrons are taken to have one mean free path λ, which isn't calculated. Correlations that make electrons heavier are left out."], "values": {"plasma_frequency_eV": 5.44, "rms_fermi_velocity_1e5_m_per_s": 7.42, "resistivity_times_mean_free_path_1e-16_ohm_m2": 13.2, "lowest_plasma_frequency_eV": 4.98, "highest_plasma_frequency_eV": 5.91, "resistivity_times_mean_free_path_along_best_axis_1e-16_ohm_m2": 11.3, "resistivity_times_mean_free_path_along_worst_axis_1e-16_ohm_m2": 15.3}, "structure": {"cell": {"a": 8.164, "b": 4.77, "c": 10.084, "beta": 106.8}, "sites": [["Li", "2e", 0.0392, 0.25, 0.3875], ["Li", "2e", 0.1445, 0.25, 0.6952], ["Li", "2e", 0.2194, 0.25, 0.9871], ["Li", "2e", 0.4436, 0.25, 0.604], ["Li", "2e", 0.6679, 0.25, 0.2032], ["Li", "2e", 0.8737, 0.25, 0.824], ["Mg", "2e", 0.3414, 0.25, 0.2901], ["Mg", "2e", 0.56, 0.25, 0.9083], ["Mg", "2e", 0.7456, 0.25, 0.5118], ["Zn", "2e", 0.9526, 0.25, 0.103]], "relaxed_in": "r²SCAN", "starting_structure": "a calculated one from the Alexandria database"}, "ground_state": {"method": "r²SCAN", "program": "dft", "energy_above_hull_meV_per_atom": 21, "magnetic_order": "none"}, "notes_on_the_results": {"notes": ["The plasma frequency is 5.91 eV along b, 5.39 at 6° from [101] and 4.98 at 7° from [10−1], with a root mean square of 5.44. On their own k-mesh, these sums have 0.39 states per eV and atom at the Fermi level.", "The resistivity times λ is 11.3 × 10⁻¹⁶ Ω m² along b, 13.5 at 13° from [101] and 15.3 along [10−1], with a harmonic mean of 13.2."]}, "run_times": {"this_property": ["r²SCAN single point with band energies, 16 runs (20 atoms, 120 k-points): from 16 s (bands at 63 k-points) to 3.9 min (bands at 1,100 k-points) on 16 vCPUs (Intel Xeon), summing to 17 min.", "BoltzTraP2, band interpolation and Boltzmann transport, 5 runs (20 atoms, 11 bands): from 4 s (63 irreducible k-points) to 72 s (2,997 irreducible k-points) on 4 vCPUs (AMD EPYC), summing to 1.7 min.", "BoltzTraP2, band interpolation and Boltzmann transport (20 atoms, 11 bands, 8,436 irreducible k-points): 2.8 min on 32 vCPUs (AMD EPYC).", "Together these used 6.2 vCPU-hours."]}}